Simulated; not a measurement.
{"formula": "PuF5", "space_group": "I4/m", "property": "Bader charges", "method": {"name": "r²SCAN+rVV10, with Bader's analysis of the density", "program": "our DFT code", "known_error": "In our tests on over 100 crystals, our DFT code's and VASP's mean charges of an element differed by 0.01 e in the median, and by about 0.3 e at most, in perchlorates, where our DFT code's match a calculation with all the electrons."}, "notes": ["Sites are numbered by element in the order of the structure's list, and are given only where an element's atoms differ by 0.05 e or more.", "A Bader charge is not an oxidation state: in a salt it's usually smaller, and in an alloy it also counts how the atoms share the space.", "Our own script averages the atoms' charges, and gives any maximum of the density on a bond between two like atoms of a non-metal or metalloid to those atoms.", "The values leave out spin–orbit coupling.", "The remaining notes are on the crystal's structure and ground state.", "A partly filled 5f shell has several states in r²SCAN, and a calculation can end in one that is up to 0.1 eV per atom above the lowest, with another gap and another ranking of the magnetic orders.", "r²SCAN puts the filled 5f levels of plutonium too high and the empty ones too low, so the real gap may be much wider than r²SCAN's, as it was by 1.5 to 2 eV in our tests of three dioxides.", "r²SCAN+rVV10 can choose the wrong magnetic order, or give one to a crystal that really has none."], "caution": "The crystal's structure or ground state is in some doubt; see the notes after the results.", "structure": {"cell": {"a": 6.314, "c": 4.419}, "sites": [["Pu", "2a", 0, 0, 0], ["F", "2b", 0, 0, 0.5], ["F", "8h", 0.1104, 0.2974, 0]], "relaxed_in": "r²SCAN+rVV10", "starting_structure": "a calculated one, made by putting other elements into a structure from the Materials Project or the Crystallography Open Database and relaxing it with the learned potential PET-OMat"}, "values": {"mean_charges_e": {"Pu": 2.96, "F": -0.59}, "charges_of_unlike_sites_e": {"F1": -0.69, "F2": -0.57}, "mean_basin_volumes_Å3": {"Pu": 14.6, "F": 14.7}}, "ground_state": {"method": "r²SCAN+rVV10", "program": "our DFT code", "energy_above_hull_meV_per_atom": 2, "magnetic_order": "antiferromagnetic"}, "notes_on_the_results": {"notes": ["The remaining notes are on the crystal's structure and ground state.", "The ground state's moments on plutonium are the spins alone, without the orbital moments that spin–orbit coupling brings. The real moments on plutonium, and their order, may be quite different, or they may vanish."]}, "run_times": {"this_property": ["Our DFT code, r²SCAN+rVV10 single point with Bader charges (12 atoms, 324 k-points, spin-polarised): 2.0 min on 16 vCPUs (Intel Xeon)."]}}